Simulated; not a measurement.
{"title": "Co-reactant's ligand exchange, on α-cristobalite SiO₂(101) with 4.9 single silanols per nm²: first InEt₃ binds at O–H and loses Et as C₂H₆; and in this step H₂O replaces the grafted group's Et with OH, releasing C₂H₆", "sort": "co-reactant's ligand exchange", "process": "Steps of this sort occur in a co-reactant's half-cycle of atomic layer deposition. These molecules and this surface are one of many combinations that were calculated for comparison, and need not be a working process.", "equation": "O–InEt₂* + H₂O → O–InEt(OH)* + C₂H₆", "notation": "A star marks what is bound to the surface. The atoms before a grafted atom count the surface's hydrogens that its ligands have taken, and it may be bonded to more. Et is ethyl.", "surface": "α-cristobalite SiO₂(101) with 4.9 single silanols per nm², carrying the product of O–H* + InEt₃ → O–InEt₂* + C₂H₆. Its In atom is bonded to one O and one OH of the face's own", "molecules": ["InEt₃, triethylindium", "H₂O, water", "C₂H₆, ethane"], "series": [{"series": "on several surfaces: first InEt₃ binds at X–H and loses Et as C₂H₆; and in this step H₂O replaces the grafted group's Et with OH, releasing C₂H₆", "what_changes": "the surface", "here": "α-cristobalite SiO₂(101) with 4.9 single silanols per nm²"}, {"series": "on α-cristobalite SiO₂(101) with 4.9 single silanols per nm²: first MEt₃ binds at O–H and loses Et as C₂H₆; and in this step H₂O replaces the grafted group's Et with OH, releasing C₂H₆", "what_changes": "the central atom M", "here": "In"}, {"series": "on α-cristobalite SiO₂(101) with 4.9 single silanols per nm²: first InL₃ binds at O–H and loses L as HL; and in this step H₂O replaces the grafted group's L with OH, releasing HL", "what_changes": "the ligand L", "here": "Et"}, {"series": "on α-cristobalite SiO₂(101) with 4.9 single silanols per nm²: first InEt₃ binds at O–H and loses Et as C₂H₆; and in this step HY replaces the grafted group's Et with Y, releasing C₂H₆", "what_changes": "the molecule HY", "here": "H₂O"}, {"series": "on α-cristobalite SiO₂(101) with 4.9 single silanols per nm²: first InEt₃ binds at O–H and loses Et as C₂H₆; and in this step H₂O replaces the grafted group's Et with OH, releasing C₂H₆, with or without a helper, whose own adsorption counts in energies from the gas", "what_changes": "the helping molecule", "here": "none"}], "method": {"slab": "The slab was cut from the bulk crystal, with two sheets of tetrahedra. Its lowest layers are held at the bulk's places, and their cut bonds are capped with H. Its top was annealed with the learned potential PET-MAD-S 1.6, and r²SCAN+rVV10 then chose among several forms. The cell has r²SCAN+rVV10's own lattice constants. For this record DFT relaxed all but the 40 held atoms of the slab's 126 (InSi₃₂C₄H₂₅O₆₄), in a periodic cell of 12.86 by 12.86 Å at 99° (1.63 nm²) that is 25 Å high. Any DFT that went into making the slab beforehand, as for its lattice constants, was done in our DFT code, another plane-wave PAW code.", "dft": "Plane-wave PAW DFT in VASP 6.6.1, with a cutoff of 500 eV, the Γ point alone, Gaussian smearing of 0.01 eV and a dipole correction. Each gas is one molecule in a box, at the same cutoff. The PAW datasets are VASP's C_GW_new, H_GW, In_d, O_GW_new and Si, whose projectors are applied in real space on slabs. Structures were converged on r²SCAN+rVV10's own forces, to 0.03 eV/Å unless a doubt says otherwise, by our optimiser, in which a learned potential only chooses the next point. Each energy is then a single point from a fresh start, with its total moment held at a whole number. Where a closed shell on a slab had orbitals that polarise easily, or a narrow gap, a start with opposed moments was tried too, and a triplet if that won, if the gap was narrow or, in r²SCAN+rVV10, if one atom had filled and empty levels close together. A molecule with a small gap was tried at other total moments. Other methods began from r²SCAN+rVV10's moments, and on a slab kept an open shell's total. The lowest state is given, and that search can miss a lower one. The values in HSE06-D3(BJ), rev-vdW-DF2 and RPBE are such single points on r²SCAN+rVV10's structures, and not those methods' own minima or saddles. RPBE has no dispersion term, so can put a state that dispersion binds, as it does a large adsorbed molecule, far too high. Short launches in RPBE start each run, seed its spins, and print the charges of r²SCAN+rVV10's orbitals, which they then hold still. Their energies and forces, of which VASP can warn, aren't used.", "search": "Paths were searched with the potential PET-MAD (PET-MAD-S 1.6, learned from r²SCAN without spin), with D3(BJ) added. From 6 choices of reacting atoms it relaxed 211 poses with the bonds half made, tried to climb from 32 of them to saddles, and drove the bonds from 20 other starts, and found 46 paths, repeats included. The choices were of these sorts: at the grafted In, with the molecule's hydrogen going straight to the Et; at the grafted In, with the molecule's proton passed on by an OH bonded to one Si; at the grafted In, with the molecule's proton passed on by an OH bonded to one In and one Si. A second learned potential made 175 further searches for saddles and relaxed 200 poses of the adsorbed gas. The path that is given began as the second potential's proposal. 10 of the lowest paths were then tried in DFT. The record gives one that runs downhill from the gas if there is one, and otherwise the lowest, preferring those without side reactions. Each saddle has a negative curvature in DFT, and was followed down on both sides. A lower path, or another reaction altogether, may exist. Any barrier between the gas and the path's start wasn't searched for in DFT.", "clusters": "A value “on a cluster” is the slab's in HSE06-D3(BJ), plus the named method's less HSE06-D3(BJ)'s on C3H15InO3Si, which is cut from each structure around the reacting atoms, with H on its 5 cut bonds. A gas is its own cluster. Those runs are PySCF's, all-electron and scalar-relativistic (X2C), with density fitting and no counterpoise correction. The functionals are in x2c-TZVPPall with added diffuse functions, and the VV10 and rVV10 terms are evaluated on densities that were converged without them. CCSD(T) is on restricted Hartree–Fock orbitals in x2c-TZVPPall, with a frozen core, and without the empty natural orbitals that MP2 and HSE06 hardly fill. MP2 adds those orbitals and the step to x2c-QZVPPall with diffuse functions, without extrapolating. Whatever the cluster leaves out, such as most of a molecule's binding by dispersion, stays the hybrid's. As a test of the cut, the change from r²SCAN+rVV10 to HSE06-D3(BJ) in the barrier differs by 0.04 eV between cluster and slab, or 4% of that value. In six other cases, ωB97M-V's values on a cluster lay a mean 0.07 eV (6%) from its values on the whole slab in our DFT code, mostly binding more, and 0.19 eV (25%) for one adsorption.", "zero_point_terms": "They are harmonic, from the vibrations of 18 atoms at and around the reacting bonds, with all the others held. Each is for r²SCAN+rVV10's own states, and needn't suit a method whose value is between others. DFT's are from central differences of 0.03 Å, which soften the turning of an X–H, so that a free H₂'s or HF's reads up to about 200i cm⁻¹. "}, "known_errors": ["This sort of step missed our check against measurements. Against 4 measured apparent activation energies, of silanes with silica's OH and of water with Al–CH₃, with zero-point terms added, r²SCAN+rVV10 was off by 0.27 eV on average (31% of their mean size), and too low in 2. On the same structures the error was 0.26 eV (30%) in HSE06-D3(BJ), 0.28 eV (33%) in rev-vdW-DF2, 0.48 eV (56%) in RPBE. Of 5 differences over 0.3 eV between those cases, r²SCAN+rVV10 had the right sign in 3, and was off by 0.45 eV (55%) on average. One reference was measured in supercritical CO₂, and one is our slope through two measured rates. No barrier of a metal precursor, or on a nitride, was checked. As a rough test of energies, one molecule's ligand exchanges in r²SCAN+rVV10 released this share of a whole cycle's measured heat, which includes the film's condensation: 72% for Al₂O₃. These checks, and any counts of repeated searches, are from calculations in our DFT code, another code. On our DFT code's structures for 81 cases, VASP's barriers and energies differed from that code's by a mean 0.016 eV in r²SCAN+rVV10 (1.4% of their mean size), by 0.009 eV or less in HSE06-D3(BJ) and RPBE (under 1%), and by 0.031 eV in rev-vdW-DF2 (3%). In the 38 quickest of 64 cases that were repeated whole, r²SCAN+rVV10's values differed by a median 0.013 eV (1%). But three of those searches ended with another path or site, and had values up to fourfold, or 1.5 eV, apart.", "In 97 random steps of this kind, searched with one potential, a second search with twice the tries found a path more than 0.1 eV lower, or one with no barrier, in 16, where barriers averaged 0.9 eV. Three slower ones hadn't ended, and neither search can find a mechanism that wasn't among its routes.", "In our DFT code, a finer k-mesh moved barriers and reaction energies by under 0.01 eV on average (under 1%), and by 0.17 eV at most.", "Energies are electronic ones, extrapolated to no smearing, with no zero-point, thermal or entropy terms and no spin–orbit coupling. They hold for this slab and coverage, and the slab's size wasn't varied for this case."], "reacting_bonds": {"site_and_mechanism": "at the grafted In, with the molecule's proton passed on by an OH bonded to one In and one Si", "bonds_to_form": ["In112–O127", "H128–O104", "H108–C121"], "bonds_to_break": ["O127–H128", "O104–H108", "In112–C121"]}, "outcome": "One saddle was found on the path.", "values": [{"quantity": "barrier", "definition": "The energy of the saddle less that of the path's start.", "eV": {"r²SCAN+rVV10": 1.07, "CCSD(T) on a cluster": 1.32, "HSE06-D3(BJ)": 1.17, "rev-vdW-DF2": 1.03, "RPBE": 1.13, "ωB97M-V on a cluster": 1.3}, "agreement": "The slab's 3 methods with dispersion span 0.14 eV, or 13% of r²SCAN+rVV10's value.", "zero_point_term_to_add_eV": {"r²SCAN+rVV10": -0.12}}, {"quantity": "saddle's energy from the gas", "definition": "The energy of the saddle less that of the reactants apart. It's negative where the saddle lies below the gas's level.", "eV": {"r²SCAN+rVV10": 0.28, "CCSD(T) on a cluster": 0.58, "HSE06-D3(BJ)": 0.41, "rev-vdW-DF2": 0.36, "RPBE": 0.67, "ωB97M-V on a cluster": 0.54}, "agreement": "The slab's 3 methods with dispersion agree on the sign, and span 0.13 eV, or 46% of r²SCAN+rVV10's value. RPBE, without dispersion, has the same sign as r²SCAN+rVV10.", "zero_point_term_to_add_eV": {"r²SCAN+rVV10": -0.03}}, {"quantity": "reverse barrier", "definition": "The energy of the saddle less that of the path's end.", "eV": {"r²SCAN+rVV10": 1.01, "CCSD(T) on a cluster": 1.21, "HSE06-D3(BJ)": 1.07, "rev-vdW-DF2": 0.99, "RPBE": 1.24, "ωB97M-V on a cluster": 1.16}, "agreement": "The slab's 3 methods with dispersion span 0.08 eV, or 8% of r²SCAN+rVV10's value.", "zero_point_term_to_add_eV": {"r²SCAN+rVV10": -0.11}}, {"quantity": "adsorption energy", "definition": "The energy of the path's start less that of the reactants apart. It's negative where the gas binds. The value includes a change of the surface's own, in which O104–In112 parted. Only places near the reacting sites were searched.", "eV": {"r²SCAN+rVV10": -0.79, "CCSD(T) on a cluster": -0.74, "HSE06-D3(BJ)": -0.76, "rev-vdW-DF2": -0.67, "RPBE": -0.47, "ωB97M-V on a cluster": -0.75}, "agreement": "The slab's 3 methods with dispersion agree on the sign, and span 0.12 eV, or 15% of r²SCAN+rVV10's value. RPBE, without dispersion, has the same sign as r²SCAN+rVV10.", "zero_point_term_to_add_eV": {"r²SCAN+rVV10": 0.09}}, {"quantity": "reaction energy", "definition": "The energy of the products apart less that of the reactants apart. It's negative where the step releases energy. The surface after was relaxed from this path's end, and may not be in its lowest form.", "eV": {"r²SCAN+rVV10": -0.4, "CCSD(T) on a cluster": -0.32, "HSE06-D3(BJ)": -0.36, "rev-vdW-DF2": -0.38, "RPBE": -0.65, "ωB97M-V on a cluster": -0.29}, "agreement": "The slab's 3 methods with dispersion agree on the sign, and span 0.04 eV, or 10% of r²SCAN+rVV10's value. RPBE, without dispersion, has the same sign as r²SCAN+rVV10.", "zero_point_term_to_add_eV": {"r²SCAN+rVV10": 0.05}}, {"quantity": "reaction energy to the lowest product found", "definition": "The same equation's energy, to the lowest product of a separate search over sites and conformers, which a learned potential proposed and DFT relaxed. No path to that product was calculated. This case's series take this value. Its route or site, before it relaxed: at the grafted In, with the molecule's proton passed on by an OH bonded to one Si. In it O105 is bonded to H128 and Si82; In112 is bonded to O127, O98, C114 and O104; O127 is bonded to H129 and In112; H128 is bonded to O105.", "eV": {"r²SCAN+rVV10": -0.95, "HSE06-D3(BJ)": -0.86, "rev-vdW-DF2": -0.86, "RPBE": -1.15}, "agreement": "The slab's 3 methods with dispersion agree on the sign, and span 0.09 eV, or 9% of r²SCAN+rVV10's value. RPBE, without dispersion, has the same sign as r²SCAN+rVV10."}, {"quantity": "reaction energy before anything leaves", "definition": "The energy of the path's end less that of the reactants apart.", "eV": {"r²SCAN+rVV10": -0.73, "CCSD(T) on a cluster": -0.63, "HSE06-D3(BJ)": -0.66, "rev-vdW-DF2": -0.63, "RPBE": -0.58, "ωB97M-V on a cluster": -0.62}, "agreement": "The slab's 3 methods with dispersion agree on the sign, and span 0.10 eV, or 14% of r²SCAN+rVV10's value. RPBE, without dispersion, has the same sign as r²SCAN+rVV10.", "zero_point_term_to_add_eV": {"r²SCAN+rVV10": 0.08}}, {"quantity": "desorption energy of what leaves", "definition": "The energy of the products apart less that of the path's end. It includes the surface's relaxation afterwards, and no barrier to it was searched for.", "eV": {"r²SCAN+rVV10": 0.33, "CCSD(T) on a cluster": 0.31, "HSE06-D3(BJ)": 0.3, "rev-vdW-DF2": 0.26, "RPBE": -0.07, "ωB97M-V on a cluster": 0.33}, "agreement": "The slab's 3 methods with dispersion agree on the sign, and span 0.07 eV, or 21% of r²SCAN+rVV10's value. RPBE, without dispersion, has the opposite sign to r²SCAN+rVV10.", "zero_point_term_to_add_eV": {"r²SCAN+rVV10": -0.03}}], "rate_constants": {"about": "log₁₀ of rates in s⁻¹ over one saddle at one site, by harmonic transition-state theory. Each takes its method's energies, and r²SCAN+rVV10's quantum vibrations of the atoms that the zero-point terms cover, with those under 50 cm⁻¹ raised to that. The spread is that of the methods with dispersion. It isn't the whole error, since tunnelling, other paths, anharmonic motion and the other atoms' entropy are left out. None is given where a barrier is too low for the theory, or from a molecule that the method binds by under 3kT. They haven't been checked against measurements, and aren't rates of growth or etching.", "tables": [{"of": "From the gas over the saddle. It's for a free site and an ideal gas at 1 Torr, and holds while adsorbed molecules mostly desorb again. None is given where they would mostly fill the site.", "rates": [{"celsius": 100, "log10_per_second": {"r²SCAN+rVV10": -0.9, "CCSD(T) on a cluster": -5.0, "HSE06-D3(BJ)": -2.7, "rev-vdW-DF2": -2.0, "RPBE": -6.2, "ωB97M-V on a cluster": -4.5}, "spread_in_decades": 4.1}, {"celsius": 200, "log10_per_second": {"r²SCAN+rVV10": -0.3, "CCSD(T) on a cluster": -3.5, "HSE06-D3(BJ)": -1.7, "rev-vdW-DF2": -1.2, "RPBE": -4.4, "ωB97M-V on a cluster": -3.1}, "spread_in_decades": 3.2}, {"celsius": 300, "log10_per_second": {"r²SCAN+rVV10": 0.1, "CCSD(T) on a cluster": -2.5, "HSE06-D3(BJ)": -1.0, "rev-vdW-DF2": -0.6, "RPBE": -3.3, "ωB97M-V on a cluster": -2.2}, "spread_in_decades": 2.6}, {"celsius": 400, "log10_per_second": {"r²SCAN+rVV10": 0.4, "CCSD(T) on a cluster": -1.8, "HSE06-D3(BJ)": -0.6, "rev-vdW-DF2": -0.2, "RPBE": -2.5, "ωB97M-V on a cluster": -1.6}, "spread_in_decades": 2.2}]}, {"of": "From the path's start over the saddle. The molecule can desorb instead, so this doesn't rank gases by how readily they react.", "rates": [{"celsius": 100, "log10_per_second": {"r²SCAN+rVV10": -0.6, "CCSD(T) on a cluster": -4.0, "HSE06-D3(BJ)": -2.0, "rev-vdW-DF2": -0.1, "RPBE": -1.4, "ωB97M-V on a cluster": -3.6}, "spread_in_decades": 3.9}, {"celsius": 200, "log10_per_second": {"r²SCAN+rVV10": 2.1, "CCSD(T) on a cluster": -0.6, "HSE06-D3(BJ)": 1.0, "rev-vdW-DF2": 2.5, "RPBE": 1.4, "ωB97M-V on a cluster": -0.3}, "spread_in_decades": 3.1}, {"celsius": 300, "log10_per_second": {"r²SCAN+rVV10": 3.8, "CCSD(T) on a cluster": 1.6, "HSE06-D3(BJ)": 2.9, "rev-vdW-DF2": 4.1, "RPBE": 3.2, "ωB97M-V on a cluster": 1.8}, "spread_in_decades": 2.5}, {"celsius": 400, "log10_per_second": {"r²SCAN+rVV10": 5.0, "CCSD(T) on a cluster": 3.1, "HSE06-D3(BJ)": 4.2, "rev-vdW-DF2": 5.3, "RPBE": 4.5, "ωB97M-V on a cluster": 3.3}, "spread_in_decades": 2.2}]}, {"of": "Backwards from the path's end over the saddle. The molecule can desorb instead, so this doesn't rank gases by how readily they react.", "rates": [{"celsius": 100, "log10_per_second": {"r²SCAN+rVV10": -0.7, "CCSD(T) on a cluster": -3.4, "HSE06-D3(BJ)": -1.5, "rev-vdW-DF2": -0.4, "RPBE": null, "ωB97M-V on a cluster": -2.7}, "spread_in_decades": 3.0}, {"celsius": 200, "log10_per_second": {"r²SCAN+rVV10": 1.9, "CCSD(T) on a cluster": -0.3, "HSE06-D3(BJ)": 1.2, "rev-vdW-DF2": 2.0, "RPBE": null, "ωB97M-V on a cluster": 0.2}, "spread_in_decades": 2.3}, {"celsius": 300, "log10_per_second": {"r²SCAN+rVV10": 3.5, "CCSD(T) on a cluster": 1.8, "HSE06-D3(BJ)": 3.0, "rev-vdW-DF2": 3.7, "RPBE": null, "ωB97M-V on a cluster": 2.2}, "spread_in_decades": 1.9}, {"celsius": 400, "log10_per_second": {"r²SCAN+rVV10": 4.7, "CCSD(T) on a cluster": 3.2, "HSE06-D3(BJ)": 4.2, "rev-vdW-DF2": 4.8, "RPBE": null, "ωB97M-V on a cluster": 3.5}, "spread_in_decades": 1.6}]}]}, "notes": ["HSE06-D3(BJ)'s exact exchange is on VASP's coarser grid (PRECFOCK = Fast). "], "states": {"about": "All of these are r²SCAN+rVV10's, unless a key names another method. An atom's number is its place in the cell, and a bonded neighbour is any atom within about 1.3 times the sum of the covalent radii, which at a saddle can be a mere contact. Energies count from the surface before the step, with any arriving gas far away. An imaginary wavenumber is from DFT's curvature along a direction that the optimiser's model gave, so its size is roughly a lower limit. Stiff vibrations are the harmonic ones above 1300 cm⁻¹, of the atoms around the reacting bonds alone. A slab's gap and edges are those of the whole thin slab at its k-points, surface states and underside included, so they aren't the material's own. Where a molecule has no bound empty level, its LUMO is a state of its box. The dipole is the whole cell's, and is positive where its positive end is on top. Bader's charges are from VASP's smooth valence density, in basins that critic2 found, and in tests lay up to 0.23 e from those of our DFT code (about 6% of Si's, and 10% of H's). ", "in_order": [{"state": "the surface before the step", "is": "a minimum", "lengths_Å": {"H108–C121": 4.16, "O104–H108": 0.98, "In112–C121": 2.16}, "bonded_neighbours_Å": {"O104": "H108 0.98, Si81 1.66, In112 2.45", "H108": "O104 0.98", "In112": "O98 2.14, O104 2.45, C114 2.16, C121 2.16", "C121": "H125 1.09, H126 1.09, C120 1.53, In112 2.16"}, "bader_charges_e": {"O104": -1.48, "H108": 0.69, "In112": 1.36, "C121": -0.35}, "gap_eV": {"r²SCAN+rVV10": 4.57, "HSE06-D3(BJ)": 5.28}, "band_edges_from_the_vacuum_eV": {"r²SCAN+rVV10": {"highest_filled": -5.93, "lowest_empty": -1.36}, "HSE06-D3(BJ)": {"highest_filled": -6.46, "lowest_empty": -1.17}}, "dipole_e_Å": 0.19}, {"state": "the arriving gas", "is": "a molecule of H₂O", "lengths_Å": {"O127–H128": 0.96}, "stiff_vibrations_per_cm": [1629, 3778, 3882], "bonded_neighbours_Å": {"O127": "H128 0.96, H129 0.96", "H128": "O127 0.96"}, "bader_charges_e": {"O127": -1.25, "H128": 0.62}, "homo_lumo_gap_eV": {"r²SCAN+rVV10": 7.19, "HSE06-D3(BJ)": 7.95}}, {"state": "the path's start", "is": "a minimum", "energy_eV": -0.79, "lengths_Å": {"In112–O127": 2.28, "H128–O104": 1.68, "H108–C121": 4.06, "O127–H128": 0.99, "O104–H108": 0.96, "In112–C121": 2.16}, "bonded_neighbours_Å": {"O104": "H108 0.96, Si81 1.64", "H108": "O104 0.96", "In112": "O98 2.14, O127 2.28, C114 2.16, C121 2.16", "C121": "H126 1.09, H125 1.10, C120 1.53, In112 2.16", "O127": "H129 0.97, H128 0.99, In112 2.28", "H128": "O127 0.99"}, "bader_charges_e": {"O104": -1.44, "H108": 0.66, "In112": 1.39, "C121": -0.25, "O127": -1.34, "H128": 0.69, "sum over the atoms from the gas": 0.02}, "gap_eV": {"r²SCAN+rVV10": 4.49, "HSE06-D3(BJ)": 5.2}, "dipole_e_Å": 0.21, "other_bonds_since_the_reactants": "O104–In112 parted"}, {"state": "the saddle", "is": "a saddle", "energy_eV": 0.28, "lengths_Å": {"In112–O127": 2.18, "H128–O104": 1.49, "H108–C121": 1.39, "O127–H128": 1.03, "O104–H108": 1.28, "In112–C121": 2.35}, "angles_deg": {"H128–O127–In112": 96, "C121–In112–O127": 95, "O127–H128–O104": 155, "H108–O104–H128": 88, "O104–H108–C121": 167, "In112–C121–H108": 69}, "imaginary_wavenumber_per_cm": 1165, "bonded_neighbours_Å": {"O104": "Si81 1.60", "H108": "C121 1.39", "In112": "O98 2.07, O127 2.18, C114 2.16, C121 2.35", "C121": "H126 1.10, H125 1.10, H108 1.39, C120 1.55, In112 2.35", "O127": "H129 0.98, H128 1.03, In112 2.18", "H128": "O127 1.03"}, "bader_charges_e": {"O104": -1.47, "H108": 0.42, "In112": 1.55, "C121": -0.4, "O127": -1.33, "H128": 0.69}, "gap_eV": {"r²SCAN+rVV10": 4.96, "HSE06-D3(BJ)": 5.8}, "dipole_e_Å": 0.44, "other_bonds_since_the_reactants": "O104–In112 parted"}, {"state": "the path's end", "is": "a minimum", "energy_eV": -0.73, "lengths_Å": {"In112–O127": 2.0, "H128–O104": 1.0, "H108–C121": 1.1, "O127–H128": 1.6, "O104–H108": 2.8, "In112–C121": 2.96}, "bonded_neighbours_Å": {"O104": "H128 1.00, Si81 1.59", "H108": "C121 1.10", "In112": "O127 2.00, O98 2.07, C114 2.15", "C121": "H125 1.09, H108 1.10, H126 1.10, C120 1.53", "O127": "H129 0.97, In112 2.00", "H128": "O104 1.00"}, "bader_charges_e": {"O104": -1.53, "H108": 0.0, "In112": 1.55, "C121": 0.04, "O127": -1.27, "H128": 0.71}, "gap_eV": {"r²SCAN+rVV10": 5.04, "HSE06-D3(BJ)": 5.99}, "dipole_e_Å": 0.39, "other_bonds_since_the_reactants": "O104–In112 parted"}, {"state": "the surface after the step", "is": "a minimum", "lengths_Å": {"In112–O127": 1.99, "H128–O104": 1.0, "O127–H128": 1.6}, "stiff_vibrations_per_cm": [1442, 3043, 3074, 3107, 3566], "bonded_neighbours_Å": {"O104": "H128 1.00, Si81 1.59", "In112": "O127 1.99, O98 2.08, C114 2.14", "O127": "H129 0.97, In112 1.99", "H128": "O104 1.00"}, "bader_charges_e": {"O104": -1.53, "In112": 1.54, "O127": -1.26, "H128": 0.71}, "gap_eV": {"r²SCAN+rVV10": 4.87, "HSE06-D3(BJ)": 5.84}, "band_edges_from_the_vacuum_eV": {"r²SCAN+rVV10": {"highest_filled": -7.04, "lowest_empty": -2.17}, "HSE06-D3(BJ)": {"highest_filled": -7.7, "lowest_empty": -1.86}}, "dipole_e_Å": 0.2, "other_bonds_since_the_reactants": "O104–In112 parted"}, {"state": "the leaving gas", "is": "a molecule of C₂H₆", "lengths_Å": {"H108–C121": 1.09}, "bonded_neighbours_Å": {"H108": "C121 1.09", "C121": "H108 1.09, H125 1.09, H126 1.09, C120 1.52"}, "bader_charges_e": {"H108": -0.06, "C121": 0.1}, "homo_lumo_gap_eV": {"r²SCAN+rVV10": 8.33, "HSE06-D3(BJ)": 8.75}}]}, "structures": {"about": "Positions in Å of the reacting groups and the atoms that hold them, with the vacuum along +z. The slab is periodic in its plane, so two bonded atoms may be printed a cell apart. The minima and saddles are r²SCAN+rVV10's.", "the path's start": "Si81 5.09 12.35 12.76; O98 1.27 11.42 13.82; O104 5.02 11.71 14.27; H108 5.29 12.31 14.97; In112 1.39 10.54 15.77; C114 0.48 8.58 15.82; C120 3.06 13.03 16.64; C121 1.73 12.35 16.92; H122 3.90 12.39 16.91; H123 3.16 13.29 15.58; H124 3.17 13.96 17.20; H125 0.90 13.02 16.68; H126 1.63 12.11 17.99; O127 3.55 9.85 15.47; H128 4.08 10.53 15.00; H129 3.78 9.02 15.02", "the saddle": "Si81 5.03 12.34 12.85; O98 1.37 11.50 13.75; O104 4.79 11.78 14.32; H108 3.94 12.28 15.14; In112 2.15 10.97 15.59; C114 0.65 9.99 16.78; C120 4.05 14.23 15.71; C121 3.28 12.96 16.15; H122 5.12 14.04 15.68; H123 3.74 14.56 14.72; H124 3.85 15.05 16.41; H125 2.23 13.29 16.26; H126 3.62 12.66 17.14; O127 3.95 9.75 15.44; H128 4.51 10.44 14.93; H129 4.09 8.92 14.95", "the path's end": "Si81 5.08 12.30 12.86; O98 1.25 11.37 13.78; O104 5.04 11.76 14.36; H108 2.60 12.45 15.54; In112 1.63 10.12 15.39; C114 -0.18 9.50 16.36; C120 3.56 13.69 17.00; C121 2.48 12.68 16.61; H122 4.55 13.28 16.80; H123 3.45 14.60 16.42; H124 3.50 13.94 18.06; H125 1.48 13.08 16.77; H126 2.59 11.77 17.21; O127 3.61 9.85 15.37; H128 4.46 11.02 14.69; H129 3.94 9.05 14.92"}, "run_times": ["search for the lowest product with the learned potential PET-MAD and D3(BJ), 2 runs (129 to 134 atoms): 430 to 887 s each on 16 vCPUs (AMD EPYC, Intel Xeon).", "first guesses at the step's saddles with the learned potential PET-MAD and D3(BJ), 2 runs (129 to 134 atoms): 514 to 640 s each on 16 vCPUs (AMD EPYC).", "relaxations with a learned potential, and not DFT, 3 runs (121 to 129 atoms): 18 to 65 s each on one shared H100.", "checks of the proposed structures with the learned potential PET-MAD and D3(BJ), 3 runs (129 to 134 atoms): 51 to 392 s each on 8 vCPUs (AMD EPYC).", "search for the step's paths with the learned potential PET-MAD and D3(BJ) (129 atoms): 5,565 s on 16 vCPUs (AMD EPYC).", "searches for saddles and their ends with a learned potential, and not DFT, 3 runs (129 atoms): 22 to 440 s each on one shared H100.", "single points of a molecule or a capped cluster in HSE06-D3(BJ), ωB97M-V, r²SCAN+rVV10, in a triple-zeta basis, in PySCF, 7 runs (3 to 23 atoms): 15 to 176 s each on 8 vCPUs (AMD EPYC).", "CCSD(T) of a molecule or a capped cluster in a triple-zeta basis, with MP2 in a quadruple-zeta one, in PySCF, 5 runs (15 to 23 atoms): 289 to 1,703 s each on 16 vCPUs (AMD EPYC, Intel Xeon).", "CCSD(T) of a molecule or a capped cluster in a triple-zeta basis, with MP2 in a quadruple-zeta one, in PySCF, 2 runs (3 to 8 atoms): 9 to 13 s each on 8 vCPUs (AMD EPYC)."]}